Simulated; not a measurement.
{"material": "amorphous Si₅₀K₃₀P₂₀ oxide", "nominal_atomic_percent": {"K": 11.32, "O": 62.26, "P": 7.55, "Si": 18.87}, "how_its_cells_were_made": "The learned potential PET-MAD-S 1.6 cooled 6 melts of about 100 atoms (starting temperature 3200 to 4400 K) at 70 to 97 K/ps, with its pressure corrected to DFT's, to 45% of their starting temperature, and then to 300 K in a few ps. VASP, in r²SCAN+rVV10 without spin, then relaxed each glass's atoms and volume at 0 K. Springs kept the hot anions from pairing. So fast a quench leaves more disorder than a real glass has, and the composition may really crystallise or unmix.", "cell": "Number 6 of 6. One cell's values scatter about the glass's.", "atoms_in_the_cell": {"K": 11, "O": 61, "P": 7, "Si": 19}, "structure": {"method": "A learned potential's quench, last relaxed in r²SCAN+rVV10 by our DFT code.", "cubic_cell_side_angstrom": 11.482, "positions_angstrom": {"K": [[7.85, 0.47, 9.84], [1.11, 10.22, 3.75], [4.44, 5.97, 2.27], [3.12, 9.17, 7.18], [1.53, 3.55, 3.23], [5.69, 6.68, 10.19], [4.35, 1.16, 7.04], [0.12, 10.33, 8.86], [6.29, 0.05, 3.39], [4.17, 2.0, 1.51], [1.8, 1.58, 10.7]], "O": [[5.7, 4.17, 0.78], [2.28, 6.58, 0.5], [6.22, 10.78, 5.89], [4.43, 5.32, 8.1], [10.54, 8.99, 6.8], [10.96, 1.05, 4.96], [1.4, 2.39, 6.26], [5.42, 9.87, 1.52], [4.23, 8.96, 10.04], [8.31, 0.52, 5.16], [0.82, 7.49, 5.58], [2.06, 6.24, 3.51], [4.22, 3.67, 3.49], [3.0, 8.78, 1.79], [8.33, 5.48, 6.05], [10.92, 1.22, 7.56], [0.42, 8.2, 1.5], [9.5, 7.88, 0.38], [3.55, 11.22, 2.82], [0.23, 0.3, 1.64], [6.47, 4.41, 4.39], [10.76, 0.61, 10.75], [9.23, 2.41, 3.49], [1.1, 4.88, 5.57], [7.19, 1.11, 7.42], [0.64, 4.71, 10.99], [8.05, 3.41, 1.31], [3.07, 5.18, 10.07], [8.62, 8.92, 5.02], [9.14, 2.86, 8.84], [7.44, 6.8, 3.97], [9.93, 10.23, 0.8], [10.65, 3.31, 1.35], [3.2, 6.41, 5.97], [6.27, 7.34, 1.03], [5.82, 6.31, 6.05], [8.4, 10.46, 7.13], [7.6, 9.52, 0.14], [10.5, 6.44, 7.26], [1.86, 9.05, 10.95], [8.25, 7.77, 7.37], [4.52, 4.01, 5.93], [9.32, 2.74, 6.13], [7.54, 9.09, 2.68], [9.37, 9.49, 9.88], [1.1, 7.96, 8.19], [8.36, 5.44, 8.64], [10.69, 5.85, 1.43], [5.67, 2.06, 4.85], [11.17, 3.82, 7.63], [2.64, 10.84, 9.32], [1.41, 11.19, 6.32], [9.78, 7.72, 3.02], [7.25, 3.76, 10.37], [3.44, 10.82, 0.17], [2.16, 4.41, 7.9], [9.29, 1.04, 1.26], [2.64, 3.89, 0.92], [6.48, 1.78, 0.25], [3.85, 2.97, 9.06], [9.61, 4.67, 10.78]], "P": [[6.76, 3.24, 0.34], [7.4, 0.02, 6.43], [9.1, 9.29, 11.3], [3.12, 9.89, 10.38], [10.57, 0.24, 0.7], [5.2, 3.44, 4.58], [3.4, 4.35, 8.82]], "Si": [[10.78, 4.63, 0.38], [2.17, 5.04, 11.47], [9.45, 1.67, 4.92], [0.51, 0.97, 6.27], [9.29, 2.55, 1.88], [0.09, 7.7, 7.05], [10.09, 2.63, 7.56], [8.34, 8.11, 3.67], [8.91, 6.28, 7.35], [4.45, 5.55, 6.46], [1.9, 8.1, 0.82], [1.08, 3.88, 6.81], [6.62, 8.81, 1.33], [10.5, 7.42, 1.62], [3.84, 10.2, 1.68], [8.62, 4.19, 9.63], [8.95, 9.03, 6.6], [1.79, 6.3, 5.03], [7.05, 5.75, 5.12]]}}, "density": {"method": "The volume that VASP's r²SCAN+rVV10 gave after the learned potential's quench.", "known_error": "It was 4% from the measured density (root mean square) in 45 oxide glasses and dense films.", "g_per_cm3": 2.37}, "thermal_conductivity": {"method": "Calculated by the harmonic theory of Allen and Feldman, in r²SCAN+rVV10 without spin, by our plane-wave PAW DFT code. That relaxed the cell's atoms again at its volume, to 0.003 eV/Å, and found its force constants by perturbation theory, at 500 eV and Γ. They were interpolated to 4×4×4 wavevectors, with the long-ranged forces of the Born charges. A mode's diffusivity sums its couplings to the others by the heat flux, and we gave that sum's delta function a Gaussian's standard deviation of 1.4 meV, which is four spacings of the lower half of the modes. The modes have Bose–Einstein statistics, and the structure is frozen at every temperature. Anharmonicity, the long free paths of sound waves, any electrons' heat and a film's interfaces are left out.", "known_error": "It usually reads low, and it failed its check on films. For about 55 bulk oxide glasses at room temperature, it gave a median 0.8 of the measured value, and 0.65 to 1.1 for eight in ten. About a quarter of those were measured as diffusivities, which we multiplied by our own heat capacities. For 19 oxide and nitride films the median was 0.8 too, but that range was 0.5 to 1.6, and it predicted the changes between one laboratory's films no better than assuming none. In–Zn and In–Ga–Zn oxides read 0.45 to 0.75, and no oxide of Hf or Zr could be checked. Other temperatures are nearly unchecked, and the cold values can be much lower still, as Si₃N₄'s was at 100 K.", "cautions": ["Some of these results are doubtful; see the notes after them."], "at_300_k_w_per_m_k": 0.59, "along_x_y_and_z_at_300_k_w_per_m_k": [0.631, 0.537, 0.6], "by_temperature_w_per_m_k": {"100 K": 0.356, "150 K": 0.447, "200 K": 0.509, "250 K": 0.554, "300 K": 0.59, "400 K": 0.64, "500 K": 0.673, "600 K": 0.695}, "notes_on_the_results": {"cautions": ["In this cell, some interpolated modes away from Γ are imaginary, and are left out."]}}, "dielectric_response": {"method": "Perturbation theory in r²SCAN+rVV10 by our DFT code, on a shifted 2×2×2 mesh, with the ions' part from the harmonic modes at Γ. One soft mode can dominate that part in a cell.", "known_error": "These weren't themselves checked against measurements. In 356 oxide cells both constants were a median 2% above those of a method in VASP, whose static constant erred by about 25% against measured oxides. That one was 1.6 to 1.8 times too high for five of nine films with much La or Zr, and only 0.4 to 0.6 of the four highest measured constants, those of Nb₂O₅, SrTa₂O₆, LaLuO₃ and a bismuth borate.", "electronic_dielectric_constant": 2.21, "static_dielectric_constant": 5.49, "mean_born_charges_e": {"K": 1.18, "O": -1.56, "P": 3.22, "Si": 3.13}}, "run_times": ["r²SCAN+rVV10 relaxation, perturbation theory with a field and Allen–Feldman sums in our DFT code (98 atoms): 466 s on 16 vCPUs (AMD EPYC)."]}